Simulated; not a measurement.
{"formula": "PbSe", "space_group": "Fm-3m", "property": "a dopant's or impurity's charge states, levels and formation energy", "of": {"defect": "Zr on Pb's site"}, "series": ["Guests on Pb's site in PbSe (Fm-3m)", "Zr on Pb's site in different crystals"], "results": {"r²SCAN+rVV10": {"method": {"name": "r²SCAN+rVV10 supercell at one k-point, searched from several starting structures in PBEsol, corrected for its size, and set against HSE06's band edges, with the energies of the states that are stable or nearly so from a larger supercell of 128 atoms at four k-points", "program": "VASP 6.6.1 for the supercells and the alignment of the band edges, and our DFT code for the host's permittivities, gap in HSE06 and competing phases, with our own scripts for the search, the relaxations and the size correction", "known_error": "As it's run here, against 33 measured levels of 4d and 5d metals on a site (21 in Si or Ge), this method was 0.18 eV off on average, or 14% of the gap (35% at worst), and mostly too high, where guessing mid-gap is 26% off. Any that it didn't find in the gap (5) count as at its edge. That passed our mark. For impurities of all sorts it missed our pass mark in Ge, since it lacked over a fifth of the levels and it often mistook the change from one guest to another: 29 levels were 24% of the gap off on average, and mostly too high. The tests of the method as it's run here weren't blind: the calculation, and our rules for which values count, were refined after results on those cases had been seen, though nothing was fitted to them. Formation energies were checked only for 8 interstitial 3d metals in Si, and were 0.43 eV (16%) from measured ones on average, and mostly too low.", "formation_energies": "They are VASP's, all shifted by under 0.01 eV, which is our DFT code's difference from it on single points at a charge of +2, each with its own elements. That is because VASP's PAW files here are lighter."}, "values": {"host_band_gap_in_HSE06_eV": 0.72, "stable_charges": [2, 1, 0], "further_charges_may_be_stable": true, "transition_levels": [{"charges": "+2/+1", "rests_on": "a hydrogen-like model with r²SCAN's band mass", "above_valence_band_eV": 0.72, "below_conduction_band_eV": 0.0, "kind": "shallow donor"}, {"charges": "+1/0", "rests_on": "a hydrogen-like model with r²SCAN's band mass", "above_valence_band_eV": 0.72, "below_conduction_band_eV": 0.0, "kind": "shallow donor"}], "formation_energy_with_fermi_level_at_valence_band_top_eV": {"+2": -1.01, "+1": -0.29, "0": 0.42}, "formation_energy_with_fermi_level_in_mid_gap_eV": -0.29, "growth_for_these_energies": {"favours_the_defect": "most", "chemical_potentials_from_elements_at_0_K_eV": {"Zr": -2.05, "Pb": 0.0}, "in_equilibrium_with": ["elemental Pb", "solid ZrSe₂ from the Materials Project"]}}, "bader_charges": {"method": "Bader's partition of r²SCAN+rVV10's density in our DFT code, on VASP's structures and spins, in units of e. They are usually much smaller than formal charges.", "by_the_cell's_charge": {"+2": {"guest": 2.04, "atom_that_it_replaces": 0.96, "nearest_neighbours": [{"element": "Se", "count": 6, "mean_charge": -1.0, "in_the_perfect_crystal": -0.96}]}}}, "second_code": {"method": "Our DFT code repeated the stable states in r²SCAN+rVV10 as single points on VASP's structures and spins, with its own PAW files and its own energies of the elements. It then searched each for a lower electronic state, with the spin free and the atoms held. The structures, the band edges, any change in a larger supercell and any hydrogen-like estimate are taken from the first calculation, so those aren't checked.", "formation_energy_from_the_elements_in_mid_gap": {"VASP_eV": -2.34, "dft_eV": -2.35, "difference_as_percent": 0.0}, "search_by_charge": {"+2": "It found no state more than 0.05 eV lower."}}}, "HSE06": {"method": {"name": "HSE06 supercell at one k-point, with the atoms relaxed from where r²SCAN+rVV10 left them after a search in PBEsol, and corrected for its size, with r²SCAN+rVV10's changes of energy in a larger supercell of 128 atoms at four k-points", "program": "Our DFT code, after the semilocal runs in VASP 6.6.1, with our own scripts for the search, the relaxations and the size correction", "known_error": "As it's run here, against 33 measured levels of 4d and 5d metals on a site (21 in Si or Ge), this method was 0.12 eV off on average, or 10% of the gap (32% at worst), and mostly too high, where guessing mid-gap is 26% off. Any that it didn't find in the gap (6) count as at its edge. That passed our mark. For impurities of all sorts it missed our pass mark in Ge, since it lacked over a fifth of the levels and it often mistook the change from one guest to another: 30 levels were 24% of the gap off on average, and mostly too high. The tests of the method as it's run here weren't blind: the calculation, and our rules for which values count, were refined after results on those cases had been seen, though nothing was fitted to them."}, "values": {"host_band_gap_eV": 0.72, "stable_charges": [2, 1, 0], "further_charges_may_be_stable": true, "transition_levels": [{"charges": "+2/+1", "rests_on": "a hydrogen-like model with r²SCAN's band mass", "above_valence_band_eV": 0.72, "below_conduction_band_eV": 0.0, "kind": "shallow donor"}, {"charges": "+1/0", "rests_on": "a hydrogen-like model with r²SCAN's band mass", "above_valence_band_eV": 0.72, "below_conduction_band_eV": 0.0, "kind": "shallow donor"}]}}, "DD-RSH-CAM": {"method": {"name": "DD-RSH-CAM supercell at one k-point, with the atoms relaxed from where r²SCAN+rVV10 left them after a search in PBEsol, and corrected for its size, with r²SCAN+rVV10's changes of energy in a larger supercell of 128 atoms at four k-points", "program": "Our DFT code, after the semilocal runs in VASP 6.6.1, with our own scripts for the search, the relaxations and the size correction", "known_error": "As it's run here, against 31 measured levels of 4d and 5d metals on a site (21 in Si or Ge), this method was 0.17 eV off on average, or 13% of the gap (32% at worst), and mostly too high, where guessing mid-gap is 25% off. Any that it didn't find in the gap (6) count as at its edge. That passed our mark. It gave no value for 2 more. For impurities of all sorts it missed our pass mark in Ge, since it lacked over a fifth of the levels and it often mistook the change from one guest to another: 30 levels were 23% of the gap off on average, and mostly too high. The tests of the method as it's run here weren't blind: the calculation, and our rules for which values count, were refined after results on those cases had been seen, though nothing was fitted to them."}, "values": {"host_band_gap_eV": 0.54, "stable_charges": [2, 1, 0], "further_charges_may_be_stable": true, "transition_levels": [{"charges": "+2/+1", "rests_on": "a hydrogen-like model with r²SCAN's band mass", "above_valence_band_eV": 0.54, "below_conduction_band_eV": 0.0, "kind": "shallow donor"}, {"charges": "+1/0", "rests_on": "a hydrogen-like model with r²SCAN's band mass", "above_valence_band_eV": 0.54, "below_conduction_band_eV": 0.0, "kind": "shallow donor"}]}}}, "agreement": "The functionals r²SCAN+rVV10, HSE06 and DD-RSH-CAM agree that this defect can turn positive (a donor level), and that it is stable at a charge of +2, +1 and 0. A level counts here however deep it is, and needn't dope the crystal. Further charges may be stable in each. Of the levels that can be compared, (+2/+1) differs most: r²SCAN+rVV10, HSE06 and DD-RSH-CAM make it shallow by the same hydrogen-like model, and differ by under 1% of the gap. These results aren't independent: the hybrids start from r²SCAN+rVV10's structures and spins, or from each other's, and try no other charge, and r²SCAN+rVV10 takes HSE06's band edges.", "formation_energy_from_the_elements_in_mid_gap": {"about": "The guest comes from its element at 0 K, and any atom that it replaces returns to its own, so no compound limits their chemical potentials. The Fermi level is in the middle of HSE06's gap, and each method has its own lowest charge there. The elements have r²SCAN's structures and magnetic orders in each method, but for weak moments and moves worth under 0.05 eV, and any change that r²SCAN found in a larger supercell is added in each. Unless it's noted otherwise, the r²SCAN and rev-vdW-DF2 values are VASP's, shifted by our DFT code's difference from it on single points in r²SCAN. The HSE06 value comes from the same code and supercells as its levels, with no dispersion forces. The rev-vdW-DF2 value comes from single points in VASP on r²SCAN's structures and spins, at each charge within 0.5 eV of the lowest in r²SCAN. HSE06's and rev-vdW-DF2's formation energies haven't been checked against measurements. HSE06's value rests on elemental Zr, and a hybrid is poorly suited to a metal with partly filled d bands.", "r²SCAN+rVV10": {"program": "VASP, shifted towards our DFT code", "charge": 2, "energy_eV": -2.34}, "HSE06": {"program": "our DFT code", "charge": 2, "energy_eV": -2.52, "by_charge_with_fermi_level_at_valence_band_top_eV": {"+2": -3.24}}, "rev-vdW-DF2": {"program": "VASP, shifted towards our DFT code", "charge": 2, "energy_eV": -2.09}, "agreement": {"on_the_sign": "they agree", "spread_eV": 0.43, "spread_as_percent_of_the_mean_size": 19}}, "explaining_quantities": {"about": "These are for the first supercell, and the charges that came out stable, except those whose energy is only an estimate. Each functional relaxes from the last one's structure, and stops once it's predicted to gain under 8 meV more (16 in r²SCAN, after its first step), so distances may be a few hundredths of an Å off its own minimum, or still the last one's. One k-point can split bonds that should be equal, by as much as 6% for a soft centre in a narrow gap, and so a splitting of that size doesn't show a real distortion. A guest's move off its site may be false too. Orbitals are Kohn–Sham ones at the supercell's one k-point, which misses the band edges, and count from that functional's own valence-band top with no correction for the cell's charge, so they aren't transition levels. The nearest atoms needn't all be bonded.", "host_band_edges_on_r²SCAN+rVV10's_structure_with_the_mean_potentials_aligned": {"r²SCAN+rVV10": {"valence_band_top_eV": 0.0, "conduction_band_bottom_eV": 0.57}, "HSE06": {"valence_band_top_eV": -0.12, "conduction_band_bottom_eV": 0.6}}, "host_static_permittivity_in_r²SCAN_principal_values": [215.4, 215.4, 215.4], "r²SCAN+rVV10": {"moments_and_shares": "within VASP's atomic spheres", "nearest_atoms_of_the_replaced_atom_Å": {"Se": [3.07, 3.07, 3.07, 3.07, 3.07, 3.07]}, "by_charge": {"+2": {"no_atom_moved_in_this_functional": true, "nearest_atoms_Å": {"Se": [2.71, 2.72, 2.76, 2.76, 2.76, 2.76]}, "guest_off_its_site_Å": 0.0, "largest_move_of_a_host_atom_Å": 0.37, "the_cell's_moment_μB": 0, "highest_filled_orbital": {"eV": -0.44, "percent_on_the_guest": 2}, "lowest_empty_orbital": {"eV": 0.94, "percent_on_the_guest": 3}}}}, "HSE06": {"moments_and_shares": "Hirshfeld's and Voronoi's, in our DFT code", "nearest_atoms_of_the_replaced_atom_Å": {"Se": [3.07, 3.07, 3.07, 3.07, 3.07, 3.07]}, "by_charge": {"+2": {"no_atom_moved_in_this_functional": true, "nearest_atoms_Å": {"Se": [2.71, 2.72, 2.76, 2.76, 2.76, 2.76]}, "guest_off_its_site_Å": 0.0, "largest_move_of_a_host_atom_Å": 0.37, "the_cell's_moment_μB": 0, "highest_filled_orbital": {"eV": -0.49, "percent_on_the_guest": 2}, "lowest_empty_orbital": {"eV": 1.12, "percent_on_the_guest": 1}}}}, "DD-RSH-CAM": {"moments_and_shares": "Hirshfeld's and Voronoi's, in our DFT code", "nearest_atoms_of_the_replaced_atom_Å": {"Se": [3.07, 3.07, 3.07, 3.07, 3.07, 3.07]}, "by_charge": {"+2": {"no_atom_moved_in_this_functional": true, "nearest_atoms_Å": {"Se": [2.71, 2.72, 2.76, 2.76, 2.76, 2.76]}, "guest_off_its_site_Å": 0.0, "largest_move_of_a_host_atom_Å": 0.37, "the_cell's_moment_μB": 0, "highest_filled_orbital": {"eV": -0.52, "percent_on_the_guest": 2}, "lowest_empty_orbital": {"eV": 0.95, "percent_on_the_guest": 1}}}}}, "structure": {"host": {"relaxed_in": "r²SCAN+rVV10", "relaxed_by": "our DFT code", "cell": {"a": 6.141}, "sites": [["Pb", "4a", 0, 0, 0], ["Se", "4b", 0.5, 0.5, 0.5]], "starting_structure": "a measured one from the Crystallography Open Database"}, "defect_in_r²SCAN+rVV10": {"supercell_vectors_Å": [[9.211, 0.0, -9.211], [0.0, 9.211, -9.211], [9.211, 9.211, 0.0]], "the_16_nearest_atoms_from_the_guest_by_charge_Å": {"+2": [["Se", 0.0, 2.71, 0.0], ["Se", 0.0, -2.72, 0.0], ["Se", -0.02, 0.0, 2.76], ["Se", -2.76, 0.0, 0.02], ["Se", 2.76, 0.0, -0.02], ["Se", 0.02, 0.0, -2.76], ["Pb", 0.01, -3.07, -3.06], ["Pb", -3.07, -3.07, 0.01], ["Pb", 0.0, 3.08, -3.07], ["Pb", 0.0, 3.08, 3.07], ["Pb", 3.07, 3.08, 0.01], ["Pb", -3.07, 3.08, 0.0], ["Pb", 3.08, -3.07, 0.01], ["Pb", 0.0, -3.07, 3.08], ["Pb", -3.09, 0.0, -3.08], ["Pb", 3.09, 0.01, 3.09]]}}}, "notes": {"on all the methods": ["Charges from +2 to 0 were calculated, in a supercell of 54 atoms whose images lie 13.0 Å apart. There, at one mean-value k-point, away from Γ, VASP relaxed 13 defect structures with PBEsol, and then, with r²SCAN+rVV10, the best at each charge that the defect held. A relaxation stops, often at its first step in the second functional, once it is predicted to gain under 4 meV more in the first or 8 meV in the second (16 after its first step), and that gain is counted. One that runs out of steps may have up to 50 meV left. The size correction (after Kumagai and Oba) uses a static permittivity of over 200. Of the structures in PBEsol, 4 began from random distortions, at a charge of +2. Where PBEsol left other forms near the best there, the lowest few were relaxed in r²SCAN+rVV10 too. That stage found no clearly lower state that is counted.", "At a charge of +2, it has 6 Se at 2.71 to 2.76 Å, where Pb had 6 Se at 3.07 Å.", "Only the nearest neighbours are listed, so longer bonds may be left out.", "Every value leaves out spin–orbit coupling, which in r²SCAN+rVV10 narrows the host's gap by 0.54 eV (95%).", "The host was relaxed with its symmetry kept. On a coarser k-mesh that both codes took, VASP's gap with the supercell's PAW files differs from our DFT code's in HSE06 by +0.020 eV (+2.7%), and in DD-RSH-CAM by +0.061 eV (+11.4%). The conduction-band bottom is set by our DFT code's gap, so depths below it from VASP's cells would change by as much against VASP's own.", "DD-RSH-CAM's share of exact exchange comes from the electronic permittivity in r²SCAN, and wasn't made self-consistent. Fitted to the screening in the random-phase approximation on r²SCAN's bands, its inverse range is 1.19 Å⁻¹.", "Spin–orbit coupling closes the host's gap in r²SCAN, or nearly does, and may invert its bands, so that gap's change may understate how far the edges move.", "The search can still miss a lower structure. In 91 settled defects of a random sample, twelve further random starting structures at each charge that they held lowered the least energy at some Fermi level by over 0.1 eV in 11, in r²SCAN's first supercell. The median of those falls was 0.4 eV (17% of the gap), and the largest 1.9 eV. Counting unstable charges too, 27 of 424 states fell by over 0.1 eV. This record's values include no such further random structures.", "To scale any error here, 0.1 eV is 14% of this crystal's gap in HSE06. The tests and other runs of ours that the methods' notes cite mostly used earlier builds of the programs."], "on r²SCAN+rVV10": ["Aligned by the mean electrostatic potential, HSE06's valence-band top lies 0.12 eV below r²SCAN+rVV10's, and its conduction-band bottom 0.03 eV above r²SCAN+rVV10's, whose gap is 0.57 eV with the supercell's settings. Unless it is said below, a deep level stays put while those edges move, so its depth changes by that edge's shift.", "With r²SCAN+rVV10, VASP also relaxed the states that are stable or nearly so in a larger supercell, of 128 atoms whose images lie 17.4 Å apart, and corrected them likewise. That changed their energies by +0.07 eV at +2. In that cell they and the perfect crystal were last relaxed with four k-points in place of one, which by itself changed their energies by up to 0.03 eV. The results include those changes, while the structures are the first cell's. Any other charge takes the change of the nearest one that was repeated. Counting from the valence-band top, the first cell alone gave (+2/+1) shallow, under 0.01 eV from the conduction-band bottom by a hydrogen-like model; (+1/0) shallow, under 0.01 eV from the conduction-band bottom by a hydrogen-like model.", "The level (+2/+1) is shallow: no deeper state of its electron was found by a search that began in PBEsol, and a hydrogen-like model with a calculated band mass of 0.17 free-electron masses binds it by under 0.01 eV. The level (+1/0) is shallow: no deeper state of its electron was found by a search that began in PBEsol, and a hydrogen-like model with a calculated band mass of 0.17 free-electron masses binds it by under 0.01 eV.", "Where Zr has a partly filled d or f shell, its levels are less sure, since r²SCAN misplaces such a shell. No run was made at a negative charge, since the search stops where PBEsol shows no level of the defect's own for more electrons, so such a state isn't ruled out.", "With the Fermi level less than 0.51 eV above the valence-band top its energy is below zero, so it would form until it had pushed the Fermi level back.", "The chemical potentials rest on energies at 0 K in r²SCAN+rVV10, by our DFT code, of the elements, the host and any competing phases, each relaxed within its symmetry and searched for lower magnetic states in small cells. Those phases were picked from lists of known and predicted crystals by earlier calculations and learned potentials' estimates, so one may have been missed. Unmeasured cells that seem to be only the host with a little of the guest weren't counted."], "on HSE06": ["Our DFT code then relaxed the perfect cell and two of the defect's structures in HSE06, on the same lattice but without dispersion forces. The perfect cell's atoms hardly moved. The valence-band top is the perfect cell's highest level, moved by HSE06's step from its k-point to the true top, and the gap of 0.7 eV is HSE06's by our DFT code.", "At each structure's end our DFT code searched for a lower electronic state, with the net spin free. The atoms were held in that search, so it can miss a state that is lower only once they have moved. For the states that count it found none more than 0.03 eV lower.", "With r²SCAN+rVV10, VASP also relaxed the states that are stable or nearly so in a larger supercell, of 128 atoms whose images lie 17.4 Å apart, and corrected them likewise. That changed their energies by +0.07 eV at +2. In that cell they and the perfect crystal were last relaxed with four k-points in place of one, which by itself changed their energies by up to 0.03 eV. HSE06 wasn't run in that cell, and its energies at those charges are given the same changes. Any other charge takes the change of the nearest one that was repeated.", "As the Fermi level rises through the gap, the defect's charge goes from +2 to +1, then 0. (+2/+1) is shallow: no deeper state of its electron was found, and a hydrogen-like model with a calculated band mass of 0.17 free-electron masses binds it by under 0.01 eV. (+1/0) is shallow: no deeper state of its electron was found, and a hydrogen-like model with a calculated band mass of 0.17 free-electron masses binds it by under 0.01 eV. No negative state was found to be stable in the gap.", "Counting from the valence-band top, the study from r²SCAN+rVV10's energies, in the same gap, has (+2/+1) shallow, under 0.01 eV from the conduction-band bottom by a hydrogen-like model; (+1/0) shallow, under 0.01 eV from the conduction-band bottom by a hydrogen-like model.", "In HSE06 some of the charge is in a band at a charge of +1, so that state is left out.", "The defect's own relaxation in HSE06 gained 0.00 eV at +2.", "Where Zr has a partly filled d or f shell, its levels are less sure, since its starting structures and spins come from semilocal functionals, and a hybrid too can misplace such a shell. No run was made at a negative charge, since the search stops where PBEsol shows no level of the defect's own for more electrons, so such a state isn't ruled out.", "These further numbers aren't settled. A state at a charge of +1 isn't counted, since some of the charge is in a band. If it is counted, then by HSE06's own states, at +2 and +1, (+2/+1) lies 0.28 eV inside the conduction band. The energy of so spread an electron depends on the cell. At its one k-point, the perfect crystal's lowest empty level lies 0.36 eV above the conduction-band bottom, and the electron gains up to 0.08 eV by exchange with itself.", "A shallow level's depth isn't the hybrid's own, since the model takes the mass and permittivity that the study in r²SCAN used."], "on DD-RSH-CAM": ["Our DFT code then relaxed the perfect cell and two of the defect's structures in DD-RSH-CAM, on the same lattice but without dispersion forces. The perfect cell's atoms hardly moved. The valence-band top is the perfect cell's highest level, moved by DD-RSH-CAM's step from its k-point to the true top, and the gap of 0.5 eV is DD-RSH-CAM's by our DFT code. DD-RSH-CAM's share of exact exchange falls from 100% at short range to 6% at long range, which is the inverse of the crystal's electronic permittivity, and is half way between at 0.4 Å.", "At each structure's end our DFT code searched for a lower electronic state, with the net spin free. The atoms were held in that search, so it can miss a state that is lower only once they have moved. For the states that count it found none more than 0.03 eV lower.", "With r²SCAN+rVV10, VASP also relaxed the states that are stable or nearly so in a larger supercell, of 128 atoms whose images lie 17.4 Å apart, and corrected them likewise. That changed their energies by +0.07 eV at +2. In that cell they and the perfect crystal were last relaxed with four k-points in place of one, which by itself changed their energies by up to 0.03 eV. DD-RSH-CAM wasn't run in that cell, and its energies at those charges are given the same changes. Any other charge takes the change of the nearest one that was repeated.", "As the Fermi level rises through the gap, the defect's charge goes from +2 to +1, then 0. (+2/+1) is shallow: no deeper state of its electron was found, and a hydrogen-like model with a calculated band mass of 0.17 free-electron masses binds it by under 0.01 eV. (+1/0) is shallow: no deeper state of its electron was found, and a hydrogen-like model with a calculated band mass of 0.17 free-electron masses binds it by under 0.01 eV. No negative state was found to be stable in the gap.", "Counting from the valence-band top, the study from r²SCAN+rVV10's energies, in HSE06's gap of 0.7 eV, has (+2/+1) shallow, under 0.01 eV from the conduction-band bottom by a hydrogen-like model; (+1/0) shallow, under 0.01 eV from the conduction-band bottom by a hydrogen-like model.", "In DD-RSH-CAM some of the charge is in a band at a charge of +1, so that state is left out.", "The defect's own relaxation in DD-RSH-CAM gained 0.00 eV at +2.", "Where Zr has a partly filled d or f shell, its levels are less sure, since its starting structures and spins come from semilocal functionals, and a hybrid too can misplace such a shell. No run was made at a negative charge, since the search stops where PBEsol shows no level of the defect's own for more electrons, so such a state isn't ruled out.", "These further numbers aren't settled. A state at a charge of +1 isn't counted, since some of the charge is in a band. If it is counted, then by DD-RSH-CAM's own states, at +2 and +1, (+2/+1) lies 0.28 eV inside the conduction band. The energy of so spread an electron depends on the cell. At its one k-point, the perfect crystal's lowest empty level lies 0.36 eV above the conduction-band bottom, and the electron gains up to 0.10 eV by exchange with itself.", "A shallow level's depth isn't the hybrid's own, since the model takes the mass and permittivity that the study in r²SCAN used."]}, "run_times": ["HSE06 single point, with a search for lower states, in our DFT code (54 atoms): 208 s on 8 vCPUs (AMD EPYC).", "HSE06 relaxation, with a search for lower states, in our DFT code, 3 runs (54 atoms): 107 to 840 s each on 8 vCPUs (AMD EPYC, Intel Xeon).", "HSE06 band edges of the host in our DFT code (2 atoms): 6 s on 16 vCPUs (AMD EPYC).", "DD-RSH-CAM single point, with a search for lower states, in our DFT code (54 atoms): 393 s on 8 vCPUs (AMD EPYC).", "DD-RSH-CAM relaxation, with a search for lower states, in our DFT code, 3 runs (54 atoms): 129 to 1,291 s each on 8 vCPUs (AMD EPYC, Intel Xeon).", "DD-RSH-CAM band edges of the host in our DFT code (2 atoms): 6 s on 16 vCPUs (AMD EPYC).", "HSE06 single point of a reference in our DFT code, 2 runs (1 to 2 atoms): 15 to 18 s each on 8 vCPUs (AMD EPYC).", "r²SCAN+rVV10 single point, with a search for lower states, in our DFT code, 2 runs (54 atoms): 60 to 205 s each on 8 vCPUs (AMD EPYC, Intel Xeon).", "r²SCAN+rVV10 single point of a reference in our DFT code, 2 runs (1 to 2 atoms): 4 to 15 s each on 8 vCPUs (AMD EPYC, Intel Xeon)."]}